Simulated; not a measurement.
{"formula": "Ra3HfSn2O9", "space_group": "P-3m1", "property": "electric field gradients and quadrupole couplings", "method": {"name": "r²SCAN", "program": "dft", "known_error": "In our tests on 74 crystals, 83 quadrupole couplings of various elements lay typically 10% from the measured ones, and within 25% four times in five, though small ones can be far off."}, "notes": ["The gradients are for atoms at rest. Vzz is the tensor's principal value of largest size. A coupling is the size of eQVzz/h, for the isotope's tabulated quadrupole moment Q (Stone, IAEA, INDC(NDS)-0833, 2021). A site's number counts its element's sites in the structure's order.", "Spin–orbit coupling is left out, which can move the gradients at and beside Hf and Sn. In our tests it moved some heavy elements' by next to nothing, and Bi's in Bi₂Se₃ by over half.", "We haven't compared a gradient at Ra1 and Ra2 with measurement, so the known error doesn't cover it.", "The remaining notes are on the crystal's structure and ground state.", "Nearly all the compounds of Ra from which the hull is built are copies of like elements' compounds, so a missing competing phase is likelier than usual.", "The gap in r²SCAN is typically 20 to 30% too narrow, by our tests."], "structure": {"cell": {"a": 5.928, "c": 7.261}, "sites": [["Ra", "1a", 0, 0, 0], ["Ra", "2d", "1/3", "2/3", 0.3304], ["Hf", "1b", 0, 0, 0.5], ["Sn", "2d", "1/3", "2/3", 0.8325], ["O", "3e", 0.5, 0, 0], ["O", "6i", 0.1669, 0.8331, 0.6669]], "relaxed_in": "r²SCAN", "starting_structure": "a guess, made by putting other elements into another crystal's structure, with its cell estimated from like compounds, by learned potentials and a fit to DFT's volumes"}, "values": {"sites": {"Ra1": {"Vzz_1e21_V_per_m2": 1.52, "asymmetry": 0.0}, "Ra2": {"Vzz_1e21_V_per_m2": -0.73, "asymmetry": 0.0}, "Hf": {"Vzz_1e21_V_per_m2": 0.5, "asymmetry": 0.0, "isotope": "177Hf", "quadrupole_coupling_size_MHz": 41.0, "highest_NQR_line_MHz": 8.79}, "Sn": {"Vzz_1e21_V_per_m2": 0.112, "asymmetry": 0.0}, "O1": {"Vzz_1e21_V_per_m2": 11.4, "asymmetry": 0.0, "Vzz_axis": "towards a neighbouring Sn", "isotope": "17O", "quadrupole_coupling_size_MHz": 7.06, "highest_NQR_line_MHz": 2.12}, "O2": {"Vzz_1e21_V_per_m2": 6.5, "asymmetry": 0.0, "Vzz_axis": "along its bonds to Hf and Sn", "isotope": "17O", "quadrupole_coupling_size_MHz": 4.02, "highest_NQR_line_MHz": 1.21}}}, "ground_state": {"method": "r²SCAN", "program": "dft", "energy_above_hull_meV_per_atom": 0, "magnetic_order": "none"}, "notes_on_the_results": {"notes": ["By Löwdin's projections, O1's p orbital along the axis of Vzz holds 1.50 electrons, and the two across it 1.78 each on average; O2's p orbital along the axis of Vzz holds 1.57 electrons, and the two across it 1.73 each on average. These counts move charge from anions to cations, so they compare only between sites with like neighbours, and to about 0.03 electron. In our tests such counts followed large changes of a gradient, but not always those of about 10%."]}, "run_times": {"this_property": ["r²SCAN single point with electric field gradients (15 atoms, 240 k-points): 39 s on 4 vCPUs (Intel Xeon).", "r²SCAN single point (15 atoms, 240 k-points): 53 s on 4 vCPUs (Intel Xeon).", "Together these used 6.1 vCPU-minutes."]}}